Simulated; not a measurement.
{"formula": "Ca2AgGeSi2", "space_group": "Fmmm", "property": "optical response and colour of a metal", "method": {"name": "r²SCAN", "program": "dft", "known_error": "In our tests on 21 metals, its reflectance near 633 nm missed the measured one by 4 percentage points in the median, but by 19 to 28 in copper, TiN and AuAl₂, and in an earlier test by 38 in VN."}, "notes": ["The spectrum is that of independent particles, without local fields or spin–orbit coupling. The free electrons' damping isn't calculated, but taken as 0.1 eV. The transitions between bands are smeared by 0.1 eV, and their lifetimes, which would smooth peaks and dips, are left out.", "A reflectance is a flat surface's at normal incidence, and the colour is that of its mirror reflection in daylight. They and ε are means over polarisations. The film is free-standing and has that mean ε, and the sunlight is AM1.5G. The sphere is far smaller than the wavelength, and a value for a range is a mean over photon energy.", "The lowest plasmon is taken as the first energy at which ε₁ rises through zero with an ε₂ under 2, or under 5 if that zero is sharp. The strongest peak of energy loss can lie far higher. Over 8 eV ε₁ often grazes zero, so the plasmon can be many eV wide, and another zero could have counted. Its energy hasn't been tested against measurement."], "structure": {"cell": {"a": 8.377, "b": 8.659, "c": 14.475}, "sites": [["Ca", "8f", 0.25, 0.25, 0.25], ["Ca", "8h", 0, 0.2462, 0], ["Ag", "8i", 0, 0, 0.3371], ["Ge", "8i", 0, 0, 0.1625], ["Si", "16n", 0.2533, 0, 0.42]], "relaxed_in": "r²SCAN", "starting_structure": "a guess, made by putting other elements into a known structure and scaling its cell"}, "values": {"unscreened_plasma_energy_of_free_electrons_eV": 1.96, "least_unscreened_plasma_energy_over_polarisations_eV": 1.65, "polarisation_of_plasmon_and_onset": "along a", "lowest_plasmon_eV": 13.29, "interband_onset_eV": null, "reflectance_percent": {"450 nm": 48, "550 nm": 44, "633 nm": 41, "650 nm": 41}, "permittivity_at_633_nm": {"ε1": 16, "ε2": 12}, "interband_ε2": {"0.5 eV": 8.0, "0.75 eV": 11, "1 eV": 19, "1.25 eV": 13, "1.5 eV": 9.1, "2 eV": 13, "3 eV": 14, "5 eV": 7.2}, "colour_CIELAB": {"L*": 72, "a*": -2, "b*": -3, "C*": 4}, "sunlight_absorbed_by_an_opaque_piece_percent": 57, "daylight_through_a_10_nm_film_percent": 23, "width_of_hyperbolic_range_eV": 0.0, "absorption_of_a_small_sphere_in_water_um2_per_um3": {"400 to 700 nm": 10, "700 to 1350 nm": 5.1}, "mean_interband_ε2_from_800_to_2500_nm": 13}, "ground_state": {"method": "r²SCAN", "program": "dft", "energy_above_hull_meV_per_atom": 1, "magnetic_order": "none"}, "notes_on_the_results": {"notes": ["The free electrons' plasma energy is 1.96 eV (2.4 along a, 1.7 along b and 1.7 along c). The plasmon is given for light polarised along a, where the crystal conducts best. That polarisation's ε₁ first rises through zero at 0.51 eV, but with an ε₂ of 10 that is too damped to count as a plasmon. The lowest zero that is sharp, or has little loss, is the plasmon at 13.29 eV.", "Up to 8 eV, the mean ε₂ of the transitions between bands has local peaks of 19 at 1.0 eV and 21 at 2.5 eV. For light polarised along a, the ε₂ of the transitions between bands is already over 1 at 0.3 eV, the lowest energy that is looked at, so no onset is given. A clear window, in which it stays under 1 just above the plasmon, is looked for only where the plasmon lies under 5 eV.", "At 633 nm, by axis, ε is 23 + 16i along a, 3.9 + 6.7i along b and 20 + 14i along c. Depending on the polarisation, it reflects 49% along a, 29% along b and 46% along c, a contrast of 20 points.", "The absorption of a small sphere of it in water has no strong, clear peak between 0.5 and 5 eV, but rises to 71 μm² per μm³ by 5 eV. The sphere's plasmon needs ε₁ near −3.5 and a small ε₂.", "From 3.41 eV to 5.05 eV, ε₁ is negative for one polarisation and positive for another, and that is the widest of several such stretches. But to count as hyperbolic it has to be larger in size than ε₂ in both, and no such range is 0.05 eV wide. Within that stretch it comes nearest at 3.99 eV, where ε is −4.0 + 15i along a, 3.5 + 8.5i along b and −5.5 + 13i along c."]}, "run_times": {"this_property": ["r²SCAN single point with independent-particle optics (12 atoms, 243 k-points, 157 bands, k·p interpolation between the k-points): 2.4 min on 4 vCPUs (AMD EPYC)."]}}